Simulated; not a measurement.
{"formula": "La4Ag2N", "space_group": "C2/m", "property": "magnetic moments under pressure", "method": {"name": "r²SCAN, from cells of slightly less and more volume with the shape and atoms relaxed, at 0 K", "program": "dft", "known_error": "In our tests of r²SCAN on three strongly magnetic metals, the net moment's fall with pressure was within 12% of the measured one in two of them, but three times too small in YFe₂, and in 29 crystals whose d ln m/d ln V was 1 or more, another meta-GGA found no magnetic order in half, and typically differed by a factor of two in the rest."}, "caution": "The crystal's structure or ground state is in some doubt; see the notes after the results.", "values": {"log_moment_slope_with_log_volume": 1.3, "hydrostatic_bulk_modulus_GPa": 53.3}, "structure": {"cell": {"a": 13.617, "b": 3.938, "c": 8.652, "beta": 125.29}, "sites": [["La", "4i", 0.0853, 0, 0.3485], ["La", "4i", 0.3548, 0, 0.9388], ["Ag", "4i", 0.375, 0, 0.33], ["N", "2a", 0, 0, 0]], "relaxed_in": "r²SCAN", "starting_structure": "a calculated one from the Alexandria database"}, "ground_state": {"method": "r²SCAN", "program": "dft", "energy_above_hull_meV_per_atom": 13, "magnetic_order": "ferromagnetic", "kind_of_order_is_decided_in_this_method": false}, "notes_on_the_results": {"notes": ["With 2% less and more volume (steps of 0.02 in ln V), and the shape and atoms relaxed, in the same magnetic order, the pressure changes by +1.10 and −1.03 GPa, which is a bulk modulus of 53.3 GPa. Each 1% of volume changes a by 0.46%, b by 0.36% and c by 0.25%, and the angles too.", "The integral of the spin density's size, which is 0.23 μB per atom, changes by −2.88% when squeezed and by +2.31% when stretched, so d ln m/d ln V is 1.30. The net moment changes by −0.018 and +0.015 μB per formula unit.", "The remaining notes are on the crystal's structure and ground state.", "The magnetic order is undecided, since a rougher run with opposed spins, which are slight within the atomic spheres, ended near or below parallel spins and wasn't followed up. DFT often gives a metal weak moments that the real one lacks, so this one's may not be real."]}, "run_times": {"this_property": ["r²SCAN relaxation in a fixed cell, 9 runs (7 atoms, 540 k-points, spin-polarised): from 44 s (1 step) to 99 s (4 steps) on 16 vCPUs (AMD EPYC), summing to 10 min."]}}